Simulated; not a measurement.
{"material": "amorphous SiO₂/largely crystalline HfO₂ with an oxide layer of Po, at 10.9×10¹⁴ cations/cm²", "family": "thinner and thicker dipole layers between amorphous silica and largely crystalline hafnia", "design": {"dopant": "Po", "codopant": null, "share": 50, "cations": 12}, "added_cations_1e14_per_cm2": {"Po": 10.88}, "method": "Learned potentials made this structure. NEP89 quenched the two films, and PET-MAD relaxed them, and then, with every mass set to 25 u, melted the middle of the stack at 5000 K, held it at 3200 K for 4.5 ps, cooled it to 1400 K in 9 ps and then to 100 K, and relaxed it. r²SCAN at 500 eV (PAW, Γ point, dipole correction) then relaxed it for up to 12 steps, towards 0.12 eV/Å. Atoms tagged 0 stayed where the potentials put them, and those tagged 2 moved as one body. The undoped stacks' and crystalline oxides' values were calculated beforehand in the DFT code, with the same PAW files. A threshold shift is the vacuum step of a blank, which is the same stack with a layer of HfO₂, less this stack's. The blank's layer has as many cations as this one. What HSE06 adds to the blank is taken from a blank with eight. No cell was tested for whether bonds still join the silica to the hafnia.", "check_against_measurements": "At this dose the method failed its check. With La, Al and Y, mean shifts from the blank were 0.37 V off, where predicting no shift gives 0.29, though the three came out in the measured order. From the stack with no layer, which wasn't the check's zero, they were 0.20 V off. The measured values were interpolated or scaled from other doses, and the other elements and quantities are unchecked at this one. No measured shift was compared for Po.", "limits": "There is no silicon channel, gate metal or fixed charge, and the layer was put at the interface by hand. The potentials have no explicit long-range electrostatics. PET-MAD's energies favour large dipoles more than r²SCAN's do, so it probably exaggerates differences between layers. The slab's free faces can set its gap. The melt's height is fixed by an assumed volume for each oxide, which the added thickness mostly repeats.", "note": "This is one small glass. Its step scatters from glass to glass by 0.6 to 1.2 V, depending on the layer, so only the mean of many is a prediction. A state's shares are as the DFT code divides it among the atoms, and another division would give other shares.", "zero_of_the_shifts": "The blank only adds HfO₂ to HfO₂, which should shift nothing, yet its vacuum step lies 0.41 ± 0.05 V from that of the stack with no layer, for an unknown cause. So the zero of these shifts is unsure by about that much, and those from the blank were mostly more negative than the measured ones.", "threshold_shift_of_all_cells_V": {"mean": -0.994, "standard_error": 0.062, "cells": 125, "mean_from_the_stack_with_no_layer": -0.578}, "r2SCAN": {"vacuum_step_hafnia_less_silica_eV": -1.157, "slab_gap_eV": 3.122, "highest_filled_state_shares": {"Si": 0.0, "O": 0.95, "Hf": 0.05, "Po": 0.0}, "lowest_empty_state_shares": {"Si": 0.01, "O": 0.49, "Hf": 0.01, "Po": 0.49}, "threshold_shift_V": -1.093, "largest_force_left_eV_per_angstrom": 1.516, "dopants": {"Po": {"effective_coordination_number": 4.17, "oxygen_bond_angstrom": 2.129, "share_of_its_oxygens_on_Si": 0.28, "share_of_its_oxygens_on_Hf": 0.52}}, "Si_O_Si_bridges": 42, "oxygens_on_one_Si": 12, "O_O_bonds": 0}, "structure_from_the_learned_potentials": {"cell_angstrom": [10.5, 10.5, 31.0], "elements": "Si O O O O Si Si O O O Si O Si O O Si Si O Si Si O O O O O O O Si O O Si O O O O O O O Si O Si Si O O Si O Si O O O O Si O O O O Si O O O Si O O Si O O Si O O Si Si Si O Hf Hf O O O O O O O O Hf O Hf O O O O O Hf O Hf O Hf O O O O O Hf Hf O O Hf Hf O O O O O Hf Hf O O O O Hf Hf O O O O Hf Hf O O O O Hf Hf O O Hf Hf O Hf Hf O O O Hf O Po O O Po O O O O Po O O O Po Po O Po Po O O Po O O Po Po O Po O O O O O O Po O O O", "tags": "000001011011011100101010101100101100001101100101011011011110000110100100221222121111112221212121122121112212111222111122122112111222222112212211111111111111111111111111111111111111", "positions_angstrom": [[2.89, 8.423, 5.731], [7.888, 6.806, 6.08], [8.286, 2.009, 7.058], [9.665, 8.575, 5.583], [4.387, 8.602, 5.156], [8.904, 1.635, 14.937], [6.776, 9.222, 8.613], [4.307, 3.829, 9.469], [8.75, 2.963, 15.879], [8.072, 8.752, 7.749], [6.794, 10.278, 13.807], [10.45, 5.404, 10.245], [1.938, 3.24, 6.798], [8.599, 1.029, 10.688], [7.513, 9.163, 16.365], [9.02, 4.969, 9.706], [1.843, 8.073, 8.272], [3.144, 2.26, 6.319], [7.616, 7.253, 10.994], [1.388, 6.0, 6.273], [6.136, 2.197, 10.539], [4.971, 0.527, 5.566], [5.278, 4.633, 12.242], [1.742, 9.541, 5.374], [9.006, 3.356, 9.671], [8.966, 5.626, 8.268], [9.047, 7.801, 11.544], [0.307, 2.65, 12.717], [0.643, 9.047, 7.731], [0.4, 2.81, 6.494], [9.724, 1.93, 9.978], [2.182, 4.626, 6.036], [7.848, 5.635, 10.643], [9.469, 2.174, 13.485], [7.006, 9.18, 5.321], [5.868, 2.868, 6.01], [1.496, 6.551, 7.805], [10.315, 5.756, 5.976], [2.838, 1.284, 13.996], [6.869, 7.961, 9.71], [8.16, 8.385, 6.155], [7.004, 0.855, 10.825], [6.641, 10.478, 9.543], [10.125, 0.452, 6.104], [8.85, 5.644, 6.644], [0.31, 2.12, 11.172], [0.329, 9.528, 6.194], [1.032, 6.738, 12.121], [4.987, 1.571, 8.07], [6.651, 0.211, 12.246], [0.665, 9.375, 11.798], [9.874, 1.693, 7.075], [4.002, 6.658, 13.502], [0.291, 4.283, 12.642], [2.157, 7.042, 5.296], [2.17, 8.167, 9.816], [10.498, 8.016, 12.365], [2.294, 4.565, 10.915], [6.406, 7.323, 12.1], [5.635, 9.435, 7.486], [4.702, 1.822, 6.477], [6.578, 3.609, 8.372], [3.113, 8.473, 7.348], [0.93, 5.262, 11.487], [7.399, 1.087, 14.582], [1.97, 3.516, 8.383], [2.778, 3.363, 9.824], [10.328, 1.296, 8.56], [8.047, 4.34, 6.18], [5.453, 2.746, 9.156], [7.188, 3.207, 6.902], [5.518, 9.542, 5.873], [3.567, 2.124, 24.016], [0.066, 0.654, 25.409], [0.252, 9.822, 21.69], [7.063, 2.124, 24.021], [5.312, 4.611, 25.786], [5.318, 7.052, 25.837], [9.08, 4.86, 18.021], [5.319, 9.861, 25.782], [5.355, 8.287, 17.496], [2.656, 0.659, 15.494], [2.11, 0.528, 21.525], [4.317, 1.572, 19.028], [6.6, 5.817, 18.497], [0.361, 5.203, 21.633], [0.064, 4.652, 23.829], [0.061, 7.375, 24.024], [0.072, 9.903, 23.825], [1.757, 8.602, 22.246], [1.819, 9.858, 25.78], [6.813, 10.044, 18.029], [3.564, 4.652, 23.831], [3.623, 4.469, 21.701], [0.065, 2.126, 24.023], [6.896, 4.629, 21.67], [8.394, 5.959, 20.997], [3.565, 7.373, 24.026], [8.813, 4.611, 25.785], [6.496, 1.573, 18.437], [7.069, 7.371, 24.018], [1.472, 2.17, 20.53], [9.49, 8.798, 15.617], [0.082, 3.794, 20.374], [1.819, 1.8, 25.832], [3.568, 0.654, 25.407], [8.845, 2.281, 20.53], [8.811, 7.056, 25.844], [3.489, 5.027, 15.953], [7.27, 3.593, 19.913], [8.621, 3.476, 22.173], [3.571, 9.898, 23.826], [7.065, 5.905, 25.413], [8.813, 3.241, 24.311], [5.367, 3.409, 22.259], [10.364, 8.117, 13.975], [1.071, 5.964, 17.316], [0.544, 9.429, 19.668], [7.064, 0.656, 25.412], [8.814, 8.491, 24.309], [10.337, 1.88, 19.094], [1.812, 4.608, 25.785], [8.819, 9.864, 25.777], [8.517, 6.954, 15.968], [1.542, 7.68, 18.69], [1.814, 8.489, 24.309], [9.752, 0.367, 15.493], [6.936, 8.848, 19.699], [0.16, 6.642, 19.943], [5.313, 1.804, 25.839], [5.314, 3.243, 24.311], [5.318, 8.489, 24.31], [1.809, 7.05, 25.838], [7.066, 9.901, 23.828], [0.06, 5.904, 25.414], [3.524, 9.589, 21.567], [2.172, 5.827, 21.402], [1.816, 3.242, 24.309], [3.562, 5.903, 25.416], [7.545, 0.928, 21.089], [8.813, 1.804, 25.838], [7.066, 4.649, 23.83], [7.064, 9.653, 21.578], [5.202, 5.664, 21.099], [2.479, 10.064, 11.007], [1.754, 3.454, 22.243], [7.847, 8.962, 13.914], [2.524, 4.449, 17.586], [3.171, 8.344, 19.99], [3.368, 3.059, 20.295], [4.13, 2.273, 13.98], [2.87, 0.058, 12.973], [7.013, 4.19, 13.195], [10.434, 8.365, 17.325], [0.982, 3.487, 16.413], [2.325, 9.116, 17.52], [8.68, 6.686, 19.102], [6.727, 3.664, 17.899], [8.882, 8.902, 22.088], [4.971, 7.222, 19.263], [9.986, 4.825, 16.16], [10.25, 1.231, 21.522], [7.812, 5.89, 13.791], [0.269, 0.211, 17.988], [4.733, 3.484, 18.137], [4.758, 0.292, 20.474], [6.748, 7.512, 15.07], [3.766, 9.501, 16.161], [5.322, 8.741, 22.195], [4.44, 6.911, 11.573], [5.491, 9.627, 14.476], [8.737, 10.485, 18.285], [1.574, 2.247, 13.596], [4.138, 8.915, 11.528], [2.346, 1.316, 18.806], [4.762, 0.267, 17.392], [3.818, 4.394, 13.975], [5.742, 4.307, 14.806], [2.851, 1.903, 10.429], [3.246, 6.341, 18.454]]}, "structure_after_r2SCAN": {"cell_angstrom": [10.5, 10.5, 31.0], "elements": "Si O O O O Si Si O O O Si O Si O O Si Si O Si Si O O O O O O O Si O O Si O O O O O O O Si O Si Si O O Si O Si O O O O Si O O O O Si O O O Si O O Si O O Si O O Si Si Si O Hf Hf O O O O O O O O Hf O Hf O O O O O Hf O Hf O Hf O O O O O Hf Hf O O Hf Hf O O O O O Hf Hf O O O O Hf Hf O O O O Hf Hf O O O O Hf Hf O O Hf Hf O Hf Hf O O O Hf O Po O O Po O O O O Po O O O Po Po O Po Po O O Po O O Po Po O Po O O O O O O Po O O O", "tags": "000001011011011100101010101100101100001101100101011011011110000110100100221222121111112221212121122121112212111222111122122112111222222112212211111111111111111111111111111111111111", "positions_angstrom": [[2.89, 8.423, 5.731], [7.888, 6.806, 6.08], [8.286, 2.009, 7.058], [9.665, 8.575, 5.583], [4.387, 8.602, 5.156], [8.674, 1.728, 14.763], [6.776, 9.222, 8.613], [4.291, 3.896, 9.416], [8.375, 3.082, 15.616], [8.072, 8.752, 7.749], [6.677, 10.329, 13.623], [10.453, 5.5, 10.187], [1.938, 3.24, 6.798], [8.579, 1.117, 10.731], [7.12, 9.296, 16.295], [9.016, 5.012, 9.71], [1.843, 8.073, 8.272], [3.144, 2.26, 6.319], [7.624, 7.273, 11.018], [1.388, 6.0, 6.273], [6.073, 2.231, 10.511], [4.971, 0.527, 5.566], [5.185, 4.784, 12.153], [1.742, 9.541, 5.374], [9.021, 3.398, 9.686], [8.966, 5.626, 8.268], [9.064, 7.832, 11.52], [0.226, 2.733, 12.637], [0.643, 9.047, 7.731], [0.4, 2.81, 6.494], [9.716, 1.957, 9.957], [2.182, 4.626, 6.036], [7.836, 5.688, 10.606], [9.381, 2.219, 13.364], [7.006, 9.18, 5.321], [5.868, 2.868, 6.01], [1.496, 6.551, 7.805], [10.315, 5.756, 5.976], [2.824, 1.549, 13.918], [6.83, 8.032, 9.769], [8.16, 8.385, 6.155], [6.984, 0.912, 10.726], [6.766, 10.578, 9.396], [10.125, 0.452, 6.104], [8.85, 5.644, 6.644], [0.332, 2.133, 11.121], [0.329, 9.528, 6.194], [1.045, 6.769, 12.105], [4.987, 1.571, 8.07], [6.51, 0.212, 12.068], [0.68, 9.407, 11.87], [9.874, 1.693, 7.075], [3.917, 6.881, 13.336], [0.18, 4.354, 12.536], [2.157, 7.042, 5.296], [2.173, 8.23, 9.811], [10.494, 8.035, 12.364], [2.264, 4.576, 10.896], [6.43, 7.358, 12.133], [5.635, 9.435, 7.486], [4.702, 1.822, 6.477], [6.578, 3.609, 8.372], [3.113, 8.473, 7.348], [0.906, 5.314, 11.432], [7.169, 1.218, 14.339], [1.97, 3.516, 8.383], [2.785, 3.382, 9.811], [10.328, 1.296, 8.56], [8.047, 4.34, 6.18], [5.411, 2.784, 9.122], [7.188, 3.207, 6.902], [5.518, 9.542, 5.873], [3.146, 2.309, 23.58], [-0.355, 0.838, 24.973], [-0.179, 10.048, 21.307], [6.642, 2.308, 23.584], [4.891, 4.796, 25.35], [4.897, 7.237, 25.4], [8.628, 4.991, 17.614], [4.898, 10.045, 25.346], [4.709, 8.003, 16.638], [2.614, 1.047, 15.44], [1.667, 0.771, 21.208], [3.921, 1.73, 18.609], [6.047, 6.022, 17.914], [-0.021, 5.402, 21.258], [-0.357, 4.836, 23.393], [-0.36, 7.56, 23.587], [-0.349, 10.087, 23.388], [1.336, 8.808, 21.808], [1.398, 10.042, 25.344], [6.591, 10.387, 17.857], [3.143, 4.837, 23.394], [3.195, 4.654, 21.271], [-0.356, 2.311, 23.586], [6.557, 4.742, 21.227], [7.78, 6.232, 20.54], [3.144, 7.557, 23.59], [8.392, 4.796, 25.348], [5.989, 1.815, 17.943], [6.648, 7.555, 23.581], [1.067, 2.386, 20.139], [9.158, 8.826, 15.418], [-0.345, 4.044, 19.976], [1.398, 1.984, 25.396], [3.146, 0.838, 24.971], [8.445, 2.413, 19.903], [8.39, 7.24, 25.408], [2.97, 5.357, 15.608], [6.849, 3.79, 19.408], [8.165, 3.585, 21.673], [3.15, 10.082, 23.389], [6.644, 6.09, 24.977], [8.392, 3.426, 23.875], [4.931, 3.642, 21.801], [10.283, 8.07, 13.97], [0.616, 6.186, 17.027], [0.233, 9.671, 19.325], [6.643, 0.84, 24.975], [8.393, 8.676, 23.872], [10.135, 2.227, 18.575], [1.391, 4.792, 25.348], [8.398, 10.049, 25.34], [8.133, 7.086, 15.778], [1.149, 7.862, 18.411], [1.393, 8.673, 23.872], [9.438, 0.449, 15.388], [6.535, 9.022, 19.309], [-0.336, 6.883, 19.614], [4.892, 1.989, 25.403], [4.893, 3.428, 23.875], [4.897, 8.674, 23.874], [1.388, 7.234, 25.402], [6.644, 10.086, 23.392], [-0.361, 6.088, 24.978], [3.097, 9.816, 21.17], [1.77, 6.057, 20.979], [1.395, 3.426, 23.873], [3.141, 6.088, 24.98], [7.094, 1.1, 20.543], [8.392, 1.988, 25.402], [6.645, 4.833, 23.393], [6.635, 9.869, 21.201], [4.749, 5.833, 20.55], [2.44, 10.178, 10.99], [1.353, 3.673, 21.8], [7.762, 9.141, 13.802], [2.001, 4.65, 17.202], [2.8, 8.592, 19.571], [2.945, 3.262, 19.826], [4.071, 2.579, 13.826], [2.908, 0.265, 12.971], [6.713, 3.973, 13.21], [9.905, 8.531, 17.228], [0.576, 3.697, 15.971], [1.823, 9.144, 17.01], [8.301, 6.863, 18.604], [6.2, 3.944, 17.42], [8.457, 9.114, 21.651], [4.544, 7.327, 18.883], [9.507, 4.999, 15.741], [9.801, 1.444, 20.988], [7.962, 5.368, 13.644], [-0.002, 0.467, 17.653], [4.216, 3.642, 17.63], [4.348, 0.565, 20.136], [6.244, 7.767, 15.077], [3.382, 9.63, 15.865], [4.882, 8.908, 21.741], [4.477, 7.09, 11.437], [5.355, 9.69, 14.299], [8.433, 11.031, 18.152], [1.525, 2.428, 13.488], [4.193, 9.113, 11.404], [1.974, 1.349, 18.436], [4.401, 0.053, 17.271], [3.624, 4.694, 13.761], [5.489, 4.645, 14.77], [2.92, 1.92, 10.41], [2.801, 6.455, 18.238]]}, "run_times": ["melt and quench of 2 cells with the learned potential PET-MAD, 64 runs (180 atoms): 2,282 to 5,614 s each on 4 vCPUs (AMD EPYC, Intel Xeon).", "r²SCAN relaxation, 125 runs (180 atoms): 620 to 2,383 s each on 16 vCPUs (AMD EPYC, Intel Xeon).", "HSE06 single point, 4 runs (180 atoms): 995 to 1,113 s each on 16 vCPUs (AMD EPYC)."]}